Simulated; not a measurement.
{"formula": "Mn2VAl", "space_group": "P4/mmm", "property": "relaxed structure and formation energy", "method": {"name": "r²SCAN", "program": "dft", "known_error": "On magnetic metals in our tests, it missed measured formation enthalpies by 0.08 eV per atom and volumes by 2% on average. Its competing phases and elements may have used any of our builds. Put on one zero, their energies agreed within 0.13 meV per atom in nine of ten, but about one magnetic run in fifty ended in another state."}, "notes": ["A learned potential took the relaxation's first steps, and DFT finished it. No distortion of lower symmetry was looked for, except any that an order of spins or orbitals brings, so the crystal may be unstable against one.", "The hull is built from a list of measured and predicted phases of these elements, in the same method. Most of those were relaxed by a learned potential and then loosely by DFT, which in a few left the potential's cell as it was.", "In our tests the cohesive energies of 22 transition metals missed by 0.4 eV per atom on average, and a compound carries its elements' errors in proportion.", "The states at the Fermi level are averaged over about 0.1 eV.", "r²SCAN can give a metal moments that are too large, or that the real one lacks, and can choose the wrong order.", "r²SCAN's large moments on Mn made several metals' volumes over 5% too large in our tests."], "values": {"formation_energy_eV_per_atom": -0.312, "energy_above_hull_meV_per_atom": 47, "cohesive_energy_eV_per_atom": 3.99, "band_gap_eV": 0.0, "states_at_fermi_level_per_eV_per_atom": 0.38, "unenhanced_sommerfeld_coefficient_mJ_per_K2_per_mol_of_atoms": 0.89, "density_g_per_cm3": 5.56, "volume_Å3_per_atom": 14.01, "magnetic_order": "ferrimagnetic", "kind_of_order_is_decided_in_this_method": true, "net_moment_μB_per_formula_unit": 4.21, "dimensions_of_bonding": 3, "is_polar": false, "nearest_neighbours_Å": {"Mn–V": 2.6, "Mn–Al": 2.66}, "neighbours": {"Mn": "4 V at 2.60 Å, 4 Al at 2.66 Å and 6 Mn (1 at 2.86, 1 at 3.05 and 4 at 3.08 Å)", "V": "8 Mn at 2.60 Å, 2 Al at 2.95 Å and 4 V at 3.08 Å", "Al": "8 Mn at 2.66 Å, 2 V at 2.95 Å and 4 Al at 3.08 Å"}, "lowest_mixture_of_other_formulas": [{"formula": "V3Mn9Al4", "space_group": "R-3m", "share_of_atoms": 0.5, "formation_energy_eV_per_atom": -0.319, "structure_is_from": "the Materials Project"}, {"formula": "V5Mn7Al4", "space_group": "R3m", "share_of_atoms": 0.5, "formation_energy_eV_per_atom": -0.335, "structure_is_from": "the Materials Project"}], "energy_above_that_mixture_meV_per_atom": 15}, "measured": ["Measured on Mn2VAl (Heusler): saturation moment per atom 0.485 μB.", "Measured on Mn2VAl (L2_1, Fm-3m): saturation moment per atom 0.455 μB."], "structure": {"cell": {"a": 3.08, "c": 5.907}, "sites": [["Mn", "2g", 0, 0, 0.2418], ["V", "1c", 0.5, 0.5, 0], ["Al", "1d", 0.5, 0.5, 0.5]], "relaxed_in": "r²SCAN", "before_relaxation": {"source": "a calculated one from the Open Quantum Materials Database", "space_group": "P4/mmm", "cell": {"a": 2.92, "c": 5.716}, "sites": [["Mn", "2g", 0, 0, 0.2358], ["V", "1c", 0.5, 0.5, 0], ["Al", "1d", 0.5, 0.5, 0.5]]}}, "notes_on_the_results": {"notes": ["The formation energy is relative to antiferromagnetic δ-Mn (lower in r²SCAN than its usual form), bcc V and fcc Al.", "The crystal lies 47 meV per atom above another structure of this formula, one from the Materials Project in space group Fm-3m. That structure has a formation energy of −0.359 eV per atom and 13.9 Å³ per atom, and is listed with 4 atoms in its primitive cell. On its own mesh of k-points, that structure's gap is zero in r²SCAN. The Materials Project or the COD lists a sample in that space group."]}, "run_times": {"relaxation_and_ground_state": ["The learned potential PET-OMat, first guess at the structure, which DFT may not use (4 atoms): 10 s on 4 vCPUs (AMD EPYC).", "r²SCAN single point (4 atoms, 192 k-points, spin-polarised): 9 s on 4 vCPUs (AMD EPYC).", "r²SCAN relaxation (4 atoms, 810 k-points, spin-polarised, 10 steps): 16 s on 4 vCPUs (AMD EPYC).", "r²SCAN relaxation, 2 runs (spin-polarised): 9 s (4 atoms, 3,600 k-points, 5 steps) and 13 s (8 atoms, 360 k-points, 8 steps) on 16 vCPUs (AMD EPYC).", "r²SCAN single point, 13 runs (spin-polarised, light settings): from 8 s (4 atoms, 512 k-points) to 31 s (8 atoms, 256 k-points) on 4 vCPUs, summing to 3.3 min.", "r²SCAN single point (8 atoms, 792 k-points, spin-polarised): 10 s on 16 vCPUs (Intel Xeon).", "r²SCAN single point with band energies (4 atoms, 3,600 k-points, bands at 337 k-points, spin-polarised): 13 s on 16 vCPUs (Intel Xeon).", "Together these used 28 vCPU-minutes."]}}